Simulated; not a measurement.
{"formula": "LaAlTe2", "space_group": "Pm", "property": "Seebeck coefficient against doping and temperature", "of": {"carriers": "holes"}, "method": {"name": "Boltzmann equation at a constant relaxation time, on r²SCAN's bands with spin–orbit coupling and without rVV10", "program": "The DFT code and BoltzTraP2 26.3.1", "known_error": "In our tests on 18 doped crystals with gaps under 1 eV in r²SCAN, it missed 76 measured coefficients by 24 μV/K in the median, and nine in ten by under 100."}, "notes": ["BoltzTraP2 interpolated the bands from 620 k-points that symmetry leaves distinct, and misses further points near the edges by about 1 meV.", "The undoped values hang on the gap, and the coefficient above all on the assumption that electrons and holes have the same relaxation time. At 300 K they hold only for a perfect crystal, since a real one's defects can outnumber so few carriers.", "Each mass is that of one parabolic band with as many holes and the same conductivity or Seebeck coefficient. Those are of the holes alone, and count the undoped crystal's own among them.", "The values without an axis are for grains of all orientations side by side. In so low a symmetry the axes are the conductivity's principal ones, which are found anew at each doping and temperature.", "While one sign of carrier conducts, the coefficient depends on how the relaxation time changes with energy, and not on its length. The second set of values has scattering in proportion to the density of states, which in doped crystals missed measurements by more, nearly always falling short, and sometimes had the wrong sign.", "Doping only moves the Fermi level in the static crystal's bands, which is crude at 10²¹ per cm³. Phonon drag and polarons are left out, and whether the crystal can be so doped or so heated isn't calculated.", "The remaining notes are on the crystal's structure and ground state.", "Without spin–orbit coupling, a narrow gap in r²SCAN+rVV10 of a compound of Sb, Te, Hg or Tl can be too wide as well as too narrow."], "caution": "Some of these results are doubtful; see the notes after them.", "values": {"net_doping_per_cm3": [1e+18, 1e+19, 1e+20, 1e+21], "seebeck_coefficient_microvolt_per_K": {"300 K": [328, 160, 60, 36], "600 K": [410, 267, 122, 69], "900 K": [150, 301, 183, 98]}, "seebeck_coefficient_with_scattering_by_density_of_states_microvolt_per_K": {"300 K": [252, 85, 20, -6], "600 K": [342, 170, 40, -11], "900 K": [248, 220, 73, -7]}, "seebeck_coefficient_by_axis_microvolt_per_K": {"best conducting": {"300 K": [332, 165, 60, 31], "600 K": [434, 269, 117, 59], "900 K": [272, 316, 173, 83]}, "second": {"300 K": [325, 156, 62, 45], "600 K": [360, 267, 133, 87], "900 K": [-52, 268, 204, 122]}, "third": {"300 K": [312, 140, 62, 38], "600 K": [357, 252, 137, 78], "900 K": [57, 274, 206, 109]}}, "conductivity_over_relaxation_time_1e18_per_ohm_m_s": {"300 K": [0.13, 1.2, 9.9, 47], "600 K": [0.12, 1.1, 8.8, 46], "900 K": [0.44, 0.99, 7.6, 44]}, "conductivity_over_relaxation_time_by_axis_1e18_per_ohm_m_s": {"best conducting": {"300 K": [0.27, 2.5, 21, 85], "600 K": [0.25, 2.3, 19, 82], "900 K": [0.78, 2.0, 15, 78]}, "second": {"300 K": [0.086, 0.8, 5.9, 39], "600 K": [0.081, 0.68, 5.5, 39], "900 K": [0.4, 0.68, 5.1, 38]}, "third": {"300 K": [0.046, 0.4, 2.3, 18], "600 K": [0.038, 0.31, 2.3, 17], "900 K": [0.15, 0.29, 2.2, 16]}}, "undoped_seebeck_coefficient_microvolt_per_K": {"300 K": 313, "600 K": 152, "900 K": 93}, "undoped_seebeck_coefficient_with_scattering_by_density_of_states_microvolt_per_K": {"300 K": 700, "600 K": 354, "900 K": 238}, "undoped_seebeck_coefficient_by_axis_microvolt_per_K": {"best conducting": {"300 K": 613, "600 K": 343, "900 K": 237}, "second": {"300 K": -146, "600 K": -140, "900 K": -124}, "third": {"300 K": 159, "600 K": 24, "900 K": -1}}, "undoped_conductivity_over_relaxation_time_1e18_per_ohm_m_s": {"300 K": 0.00016, "600 K": 0.046, "900 K": 0.42}, "undoped_conductivity_over_relaxation_time_by_axis_1e18_per_ohm_m_s": {"best conducting": {"300 K": 0.00027, "600 K": 0.078, "900 K": 0.7}, "second": {"300 K": 0.00015, "600 K": 0.043, "900 K": 0.4}, "third": {"300 K": 6.9e-05, "600 K": 0.017, "900 K": 0.15}}, "undoped_carriers_of_each_sign_per_cm3": {"300 K": 830000000000000.0, "600 K": 2.8e+17, "900 K": 3e+18}, "fermi_level_below_the_valence_band_top_eV": {"300 K": [-0.03, 0.05, 0.2, 0.47], "600 K": [-0.13, 0.0, 0.17, 0.46], "900 K": [-0.17, -0.08, 0.13, 0.43]}, "conductivity_mass_in_electron_masses": {"300 K": [0.21, 0.23, 0.29, 0.6], "600 K": [0.25, 0.26, 0.32, 0.61], "900 K": [0.31, 0.32, 0.37, 0.64]}, "seebeck_mass_in_electron_masses": {"300 K": [0.27, 0.31, 0.44, 1.2], "600 K": [0.37, 0.39, 0.5, 1.2], "900 K": [0.49, 0.5, 0.6, 1.2]}, "highest_power_factor_over_relaxation_time_1e10_W_per_m_K2_s": {"300 K": 6.0, "600 K": 22, "900 K": 42}, "doping_at_that_power_factor_per_cm3": {"300 K": 1e+21, "600 K": 1e+21, "900 K": 1e+21}, "seebeck_coefficient_at_that_power_factor_microvolt_per_K": {"300 K": 36, "600 K": 69, "900 K": 98}, "with_a_coefficient_of_at_least_100_microvolt_per_K": {"highest_power_factor_over_relaxation_time_1e10_W_per_m_K2_s": {"300 K": 4.3, "600 K": 14, "900 K": 41}, "doping_at_that_power_factor_per_cm3": {"300 K": 4e+19, "600 K": 2e+20, "900 K": 9e+20}, "seebeck_coefficient_at_that_power_factor_microvolt_per_K": {"300 K": 102, "600 K": 101, "900 K": 101}}, "gap_of_these_bands_eV": 0.47}, "structure": {"cell": {"a": 4.488, "b": 4.405, "c": 6.33, "beta": 110.51}, "sites": [["La", "1a", 0, 0, 0], ["Al", "1b", 0.3173, 0.5, 0.399], ["Te", "1a", 0.7184, 0, 0.4174], ["Te", "1b", 0.4232, 0.5, 0.8425]], "relaxed_in": "r²SCAN+rVV10", "starting_structure": "a calculated one from the Alexandria database"}, "ground_state": {"method": "r²SCAN+rVV10", "program": "dft", "energy_above_hull_meV_per_atom": 54, "magnetic_order": "none"}, "notes_on_the_results": {"notes": ["The undoped crystal's own electrons and holes change the coefficient by 10 μV/K or more up to 10¹⁸ per cm³ at 600 K and up to 10¹⁹ at 900 K, and the second set's often at heavier doping and lower temperature too. Those values hang on the gap, and on giving electrons and holes the same relaxation time. r²SCAN usually makes a gap too narrow. HSE06 gives these bands a gap of 0.56 eV.", "The bands have a gap of 0.47 eV, against a gap of 0.54 eV without spin–orbit coupling. r²SCAN puts empty f bands too low and filled ones too high, so these results would be unreliable if the narrow f bands of La lay near a band edge, which this calculation doesn't tell.", "Within 0.3 eV of their top, the valence bands have maxima at a point near k = (0.45, 0, −0.3) (2 valleys, in one spin–orbit branch), at the zone-boundary point k = (0.5, 0, −0.5) (one valley, in one spin–orbit branch, 0.12 eV lower) and at the zone-boundary point k = (0, 0.5, 0.5) (one valley, 0.29 eV lower). Here k is in the reciprocal axes of the conventional cell. Valleys with a barrier of under 15 meV between them count as one. Where the coupling parts the spins, a valley that is named for a point may lie beside it.", "The highest power factor is sought among the dopings of 10¹⁷ to 10²¹ per cm³ that give the coefficient the carriers' own sign, and leave the Fermi level within 0.5 eV of the gap. At 300, 600 and 900 K it is still rising at one of those limits. At 300, 600 and 900 K its coefficient is under 100 μV/K in size, so the carriers' own conduction of heat would leave a poor thermoelectric."]}, "run_times": {"this_property": ["r²SCAN single point, 2 runs (4 atoms): 10 s (72 k-points) and 17 s (350 k-points) on 4 vCPUs (AMD EPYC).", "r²SCAN single point with band energies, 3 runs (4 atoms, 200 k-points): from 15 s (bands at 10 k-points) to 32 s (bands at 306 k-points) on 4 vCPUs (AMD EPYC), summing to 63 s.", "r²SCAN+SOC single point with band energies, 3 runs (4 atoms, 160 k-points): from 21 s (bands at 259 k-points) to 31 s (bands at 108 k-points) on 16 vCPUs (Intel Xeon), summing to 79 s.", "BoltzTraP2, band interpolation and Boltzmann transport (4 atoms, 8 bands, 620 irreducible k-points): 9 s on 4 vCPUs (AMD EPYC).", "BoltzTraP2, band interpolation and search for valleys (4 atoms, 8 bands, 620 irreducible k-points): 5 s on 4 vCPUs (AMD EPYC).", "Together these used 28 vCPU-minutes."]}}